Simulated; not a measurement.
{"formula": "LiTlHgTe2", "space_group": "C2/m", "property": "relaxed structure and formation energy", "method": {"name": "r²SCAN+rVV10", "program": "our DFT code"}, "notes": ["DFT took every step of the relaxation. No distortion of lower symmetry was looked for, except any that an order of spins or orbitals brings, so the crystal may be unstable against one.", "The values with spin–orbit coupling rest on a further run, with no atom moved. All the others leave it out. In our tests on six compounds, our DFT code and VASP differed by 0.01 eV per atom on average in the coupling's effect on the formation energy.", "The hull is built from a list of measured and predicted phases of these elements, in the same method. Most of those were relaxed by a learned potential and then loosely by DFT, which in a few left the potential's cell as it was.", "Without spin–orbit coupling, which lowers free atoms of Tl, Pb, Bi and Po, the cohesive energy is too high.", "A label such as Te1 counts that element's sites, in the structure's order.", "Our list of phases has no other structure of this formula, so none was compared.", "Without spin–orbit coupling, a narrow gap in r²SCAN+rVV10 of a compound of Sb, Te, Hg or Tl can be too wide as well as too narrow.", "With spin–orbit coupling a gap in r²SCAN+rVV10 is usually too narrow, so it needn't be nearer the real one than the gap without."], "caution": "Some of these results are doubtful; see the notes after them.", "values": {"formation_energy_eV_per_atom": -0.501, "energy_above_hull_meV_per_atom": 30, "cohesive_energy_eV_per_atom": 2.45, "band_gap_eV": 1.07, "gap_is_direct": false, "least_direct_gap_eV": 1.2, "density_g_per_cm3": 7.46, "volume_Å3_per_atom": 29.69, "magnetic_order": "none", "formation_energy_with_spin_orbit_eV_per_atom": -0.479, "band_gap_with_spin_orbit_eV": 0.91, "least_direct_gap_with_spin_orbit_eV": 1.04, "dimensions_of_bonding": 3, "is_polar": false, "nearest_neighbours_Å": {"Hg–Te": 2.74, "Li–Te": 2.74, "Tl–Te": 3.37}, "neighbours": {"Li": "4 Te (2 at 2.74, 1 at 2.78 and 1 at 2.88 Å) [LiTe₄, with angles of 93, 114 and 118°]", "Tl": "6 Te (2 at 3.37, 2 at 3.56 and 2 at 3.75 Å), 1 Tl at 3.60 Å and 2 Li at 3.68 Å [TlTe₆ trigonal prism; 1 more Te at 4.20 Å]", "Hg": "3 Te (1 at 2.74 and 2 at 2.81 Å) [HgTe₃ trigonal plane]", "Te1": "1 Li at 2.78 Å, 2 Hg at 2.81 Å and 4 Tl (2 at 3.56 and 2 at 3.75 Å)", "Te2": "3 Li (2 at 2.74 and 1 at 2.88 Å), 1 Hg at 2.74 Å and 2 Tl at 3.37 Å"}, "shortest_distances_of_other_pairs_Å": {"Li–Hg": 3.55, "Li–Li": 3.87, "Tl–Hg": 3.91}, "lowest_mixture_of_other_formulas": [{"formula": "Tl2Hg3Te4", "space_group": "C2/c", "share_of_atoms": 0.6, "formation_energy_eV_per_atom": -0.239, "structure_is_from": "the Materials Project"}, {"formula": "Li2Te", "space_group": "Fm-3m", "share_of_atoms": 0.3, "formation_energy_eV_per_atom": -1.178, "structure_is_from": "the Materials Project"}, {"formula": "Tl2Te", "space_group": "C2/c", "share_of_atoms": 0.1, "formation_energy_eV_per_atom": -0.342, "structure_is_from": "the Materials Project"}], "energy_above_that_mixture_meV_per_atom": 30}, "structure": {"cell": {"a": 14.519, "b": 4.596, "c": 11.024, "beta": 126.19}, "sites": [["Li", "4i", 0.1176, 0, 0.4087], ["Tl", "4i", 0.3562, 0, 0.8303], ["Hg", "4i", 0.387, 0, 0.2351], ["Te", "4i", 0.0812, 0, 0.8832], ["Te", "4i", 0.3232, 0, 0.425]], "relaxed_in": "r²SCAN+rVV10", "before_relaxation": {"source": "a calculated one from the Alexandria database", "space_group": "C2/m", "cell": {"a": 14.656, "b": 4.723, "c": 11.456, "beta": 125.74}, "sites": [["Li", "4i", 0.1341, 0, 0.426], ["Tl", "4i", 0.3035, 0, 0.8601], ["Hg", "4i", 0.4542, 0, 0.2997], ["Te", "4i", 0.0681, 0, 0.8594], ["Te", "4i", 0.3217, 0, 0.4151]]}}, "notes_on_the_results": {"notes": ["The crystal's relaxation moved far from the starting structure.", "Through its 4 Te, Li shares edges with 2 Li and 3 Tl, and corners with 2 Li (Li–Te–Li 114°), 4 Tl and 5 Hg. Through its 6 Te, Tl shares faces with 3 Tl, edges with 3 Li, 2 Tl and 2 Hg, and corners with 4 Li and 6 Hg. Through its 3 Te, Hg shares edges with 2 Tl, and corners with 5 Li, 6 Tl and 2 Hg (Hg–Te–Hg 110°).", "Started from a learned potential's guess instead, DFT relaxes the crystal into another form, which isn't clearly lower.", "The formation energy is relative to bcc Li, hcp Tl, solid Hg and trigonal Te.", "No moments survive from a start with parallel spins.", "The band gap is indirect, from a point near k = (0.03, 0.16, −0.02) to a point near k = (0.27, 0, −0.53). The least direct gap lies at a point near k = (0.34, 0, −0.58). Here k is in the reciprocal axes of the conventional cell."], "on_the_method": {"known_error": "On compounds with a large volume per atom in our tests, it missed measured formation enthalpies by 0.06 eV per atom and volumes by 1.7% on average. Its competing phases and elements may have used any of our builds. Put on one zero, their energies agreed within 0.13 meV per atom in nine of ten, but about one magnetic run in fifty ended in another state."}}, "run_times": {"relaxation_and_ground_state": ["The learned potential PET-MAD, first guess at the structure, which DFT may not use (10 atoms): 14 s on 4 vCPUs (AMD EPYC).", "Our DFT code, r²SCAN+rVV10 single point, 3 runs (10 atoms): from 11 s (24 k-points) to 24 s (30 k-points, spin-polarised) on 4 vCPUs (Intel Xeon), summing to 58 s.", "Our DFT code, r²SCAN+rVV10 single point (10 atoms, 160 k-points): 12 s on 16 vCPUs (Intel Xeon).", "Our DFT code, r²SCAN+rVV10 relaxation, 4 runs (10 atoms): from 8 s (144 k-points, 5 steps) to 33 s (81 k-points, 11 steps) on 16 vCPUs, summing to 68 s.", "Our DFT code, r²SCAN+rVV10 relaxation, 2 runs (10 atoms, 24 k-points): 34 s (5 steps) and 43 s (13 steps) on 4 vCPUs (Intel Xeon).", "Our DFT code, r²SCAN+rVV10 single point with band energies, 3 runs (10 atoms, 30 k-points): from 4 s (bands at 48 k-points) to 15 s (bands at 85 k-points) on 16 vCPUs, summing to 33 s.", "Our DFT code, r²SCAN+rVV10 single point with band energies, 2 runs (10 atoms, 30 k-points): 20 s (bands at 15 k-points) and 22 s (bands at 37 k-points) on 4 vCPUs (Intel Xeon).", "Our DFT code, r²SCAN+rVV10+SOC single point with band energies, 2 runs (10 atoms, 24 k-points): 6 s (bands at 13 k-points) and 7 s (with a search for the band edges over many further k-points) on 16 vCPUs (AMD EPYC).", "Together these used 46 vCPU-minutes."]}}